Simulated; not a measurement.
{"formula": "La2IrAgZn", "space_group": "P2_1/m", "property": "Mössbauer parameters", "of": {"nucleus": "193Ir"}, "method": {"name": "r²SCAN", "program": "dft", "known_error": "These runs use's own PAW data, which differ from the ground state's."}, "notes": ["Spin–orbit coupling is left out, which can move the gradients at and beside Ir. In our tests it moved some heavy elements' by next to nothing, and Bi's in Bi₂Se₃ by over half."], "values": {"sites": {"Ir": {"isomer_shift_mm_per_s": 2.31, "quadrupole_splitting_mm_per_s": -5.56, "Vzz_1e21_V_per_m2": -34.4, "asymmetry": 0.55, "Vzz_axis": "towards a neighbouring Zn"}}}, "structure": {"cell": {"a": 7.728, "b": 4.34, "c": 7.829, "beta": 109.48}, "sites": [["La", "2e", 0.1309, 0.25, 0.3507], ["La", "2e", 0.2767, 0.25, 0.9573], ["Ir", "2e", 0.8697, 0.25, 0.8926], ["Ag", "2e", 0.6592, 0.25, 0.3405], ["Zn", "2e", 0.5487, 0.25, 0.661]], "relaxed_in": "r²SCAN", "starting_structure": "a calculated one from the Alexandria database"}, "ground_state": {"method": "r²SCAN", "program": "dft", "energy_above_hull_meV_per_atom": 35, "magnetic_order": "none"}, "notes_on_the_results": {"notes": ["The parameters are for atoms at rest. Velocities are for the γ ray of 73 keV. The splitting has the sign of eQVzz, for the ground level's tabulated quadrupole moment Q of +751 mb (Stone, IAEA, INDC(NDS)-0833, 2021).", "By Löwdin's projections in the DFT code, Ir's d orbitals hold 8.12 electrons, and dxy + dx²−y² − (dxz + dyz)/2 − dz² is −0.03, with z along the axis of Vzz. These counts move charge from anions to cations, so they compare only between sites with like neighbours, and to about 0.03 electron. A positive imbalance makes Vzz more positive, but uneven p orbitals, which aren't counted, often outweigh it.", "The isomer shift is against Ir metal, from the density at the nucleus by a straight line that is fitted to the measured shifts of 7 sites. So few sites make the known error itself unsure, and five of them are complex ions, which we calculated in salts of our own choice."]}, "run_times": {"this_property": ["r²SCAN single point with electric field gradients (10 atoms, 1,620 k-points): 46 s on 16 vCPUs (Intel Xeon).", "r²SCAN single point with electric field gradients on a coarser k-mesh as a check (10 atoms, 784 k-points): 2.8 min on 4 vCPUs (Intel Xeon).", "r²SCAN single point (10 atoms, 384 k-points): 24 s on 16 vCPUs (AMD EPYC).", "Together these used 30 vCPU-minutes."]}}